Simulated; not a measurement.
{"material": "amorphous Sb₅₀As₁₆Te₃₄", "family": "selector and phase-change alloys", "design": {"base": "Sb", "second": "Te", "second_percent": 34, "third": "As", "third_percent": 16, "fourth": null, "fourth_percent": 0}, "nominal_atomic_percent": {"As": 16.0, "Sb": 50.0, "Te": 34.0}, "method": "One cell of this glass, which learned potentials quenched from the melt and DFT then relaxed. One cell's values scatter about the glass's. The melts were cooled under a load, which was chosen to bring six trial glasses near their measured densities. So fast a quench leaves more disorder than a real glass has, and the composition may really crystallise or unmix. VASP then calculated the cells in r²SCAN+rVV10 at one k-point, without spin. A cell counts as relaxed if no force is over 0.15 eV/Å. A learned potential proposes how the ions follow a strain or a field, and directions in which it slides are pinned. That can leave one cell's modulus a fifth too high. The moduli are Voigt's averages, an upper bound. Neighbours are counted within 0.4 Å of the sum of their covalent radii but not across four-membered rings, and their means are over the atoms. The mean bond length averages each kind of bond's median. The formation energy is from the elements' crystals and molecules, whose runs had their own cutoff and k-meshes, with no correction. The electrons' responses are plain r²SCAN's. The spectrum is of independent electrons on a finer mesh, with the empty bands raised by HSE06's shift. Tauc's line is fitted where α is 100,000 to 400,000 per cm. The index is at 1550 nm, from that spectrum alone. The index leaves out the defects' absorption, below the Tauc gap or under 0.25 eV in r²SCAN. A nearly gapless cell's index can be a fifth from the others'.", "check_against_measurements": {"summary": "Against measurements on chalcogenide films and glasses, this method's mean error, and its root-mean-square error in a change, were: density 3% low and 4% (32 cases, and 1 with no value); Young's modulus 14% low and 20% (32 cases); index 7% high and 11% (18 cases); dielectric constant κ 4% high and 24% (8 cases, and 2 with no value); Tauc gap 22% low and 29% (27 cases). Over amorphous materials of all sorts, they were 1% high and 2% for 50 bond lengths, and 1% high and 13% for 53 coordination numbers. Between like materials the Tauc gap did no better than predicting no change. There were too few cases to judge dielectric constant κ. No formation energy or thermal conductivity was compared.", "properties": {"density": {"bar": "met", "least_change_taken_as_resolved": "10%"}, "Young's modulus": {"bar": "missed, with an error in a change of 20%, against a bar of 13% and 44% for predicting no change", "least_change_taken_as_resolved": "22%"}, "refractive index": {"bar": "missed, with an error in a change of 11%, against a bar of 3.5% and 22% for predicting no change", "least_change_taken_as_resolved": "13%"}, "mean bond length": {"bar": "missed, with an error in a change of 2.7% among films, against a bar of 2% and 22% for predicting no change", "least_change_taken_as_resolved": "4%"}, "mean coordination number": {"bar": "missed, with an error in a change of 13% (15% among films), against a bar of 10% and 69% for predicting no change", "least_change_taken_as_resolved": "17%"}}, "failed": {"Tauc gap, between like materials": "an error in a change of 29%, against a bar of 9% and 24% for predicting no change"}}, "atoms_in_the_cell": {"As": 16, "Sb": 50, "Te": 34}, "density_g_per_cm3": 5.964, "youngs_modulus_gpa": 28.595, "mean_coordination": 2.86, "mean_bond_length_angstrom": 2.834, "formation_energy_ev_per_atom": 0.065, "bulk_modulus_gpa": 22.842, "shear_modulus_gpa": 11.072, "failures": [], "structure_from_the_learned_potential": {"cubic_cell_side_angstrom": 14.63, "positions_angstrom": {"As": [[13.64, 12.281, 2.75], [5.831, 13.517, 0.194], [11.376, 12.307, 5.981], [12.299, 9.381, 4.514], [10.517, 7.929, 5.332], [7.98, 4.592, 13.254], [13.869, 3.428, 5.019], [3.323, 13.554, 6.58], [1.675, 3.5, 10.205], [4.996, 11.938, 5.727], [11.821, 0.067, 6.33], [6.628, 11.983, 1.894], [9.925, 9.213, 7.346], [8.794, 0.782, 14.053], [8.385, 3.878, 10.907], [3.823, 13.281, 11.931]], "Sb": [[2.849, 7.826, 0.457], [3.324, 9.42, 11.233], [3.495, 0.798, 4.609], [0.884, 12.945, 13.718], [5.075, 6.219, 14.15], [7.985, 0.454, 11.487], [3.35, 14.522, 14.362], [12.386, 11.041, 12.94], [12.162, 6.73, 7.132], [14.344, 7.769, 10.175], [9.846, 1.515, 5.142], [2.893, 5.591, 11.386], [6.848, 1.161, 1.216], [6.997, 9.89, 14.324], [4.424, 11.173, 3.199], [3.391, 11.566, 9.228], [11.344, 4.014, 5.665], [6.439, 12.69, 12.2], [14.335, 0.343, 5.379], [12.931, 9.128, 0.446], [11.981, 14.462, 12.525], [6.239, 7.068, 4.848], [5.16, 0.303, 7.998], [0.64, 10.701, 1.312], [13.622, 14.234, 0.877], [2.526, 5.188, 3.847], [3.496, 9.972, 6.745], [13.559, 7.311, 3.209], [8.247, 13.752, 3.073], [9.956, 3.248, 14.451], [12.033, 11.271, 8.432], [3.58, 7.858, 3.269], [14.542, 5.974, 5.632], [8.477, 7.459, 8.763], [10.367, 13.566, 10.282], [10.109, 13.467, 0.781], [0.194, 12.459, 8.574], [6.765, 5.901, 1.977], [13.395, 3.368, 2.352], [0.768, 2.647, 12.618], [11.531, 1.194, 8.844], [8.621, 3.619, 2.429], [0.047, 0.012, 11.52], [9.553, 6.768, 13.044], [7.594, 10.42, 6.668], [11.432, 10.728, 2.343], [6.489, 3.725, 7.403], [13.221, 4.522, 11.98], [3.545, 3.838, 0.103], [8.766, 9.862, 10.467]], "Te": [[0.447, 0.656, 8.11], [6.912, 8.29, 11.905], [4.721, 3.646, 2.759], [0.152, 12.164, 5.723], [0.586, 10.261, 11.476], [11.32, 1.205, 2.592], [2.625, 13.198, 2.612], [6.187, 12.308, 9.127], [3.637, 0.738, 10.438], [2.918, 2.566, 6.993], [0.933, 5.402, 1.496], [6.3, 0.852, 4.917], [14.251, 4.617, 9.008], [8.814, 7.854, 1.027], [9.556, 11.425, 13.438], [4.036, 5.142, 6.763], [2.408, 7.469, 9.212], [6.183, 4.963, 9.937], [8.911, 12.934, 6.709], [5.417, 2.189, 13.323], [8.868, 1.842, 8.058], [0.667, 6.551, 12.795], [0.873, 1.477, 1.883], [7.627, 9.406, 3.988], [11.432, 8.969, 11.17], [13.881, 9.165, 7.521], [1.127, 9.168, 3.838], [11.941, 5.69, 14.393], [10.334, 5.598, 9.999], [4.085, 10.364, 14.413], [8.29, 5.423, 6.054], [11.164, 2.438, 11.654], [5.513, 8.161, 7.64], [10.913, 5.336, 3.178]]}}, "structure_relaxed_by_dft": {"cubic_cell_side_angstrom": 14.792, "positions_angstrom": {"As": [[13.726, 12.393, 2.741], [5.792, 13.937, 0.373], [11.479, 12.458, 6.08], [12.37, 9.566, 4.553], [10.609, 7.984, 5.316], [8.094, 4.694, 13.341], [13.892, 3.534, 5.007], [3.171, 13.751, 6.671], [1.691, 3.288, 10.216], [5.022, 12.168, 6.017], [11.822, 0.095, 6.439], [6.473, 12.067, 1.818], [10.054, 9.263, 7.344], [8.714, 0.822, 14.364], [8.539, 3.943, 11.013], [3.975, 13.863, 11.968]], "Sb": [[3.02, 7.938, 0.404], [3.366, 9.282, 11.367], [3.364, 0.579, 4.504], [1.117, 13.116, 13.939], [5.292, 6.373, 14.282], [8.303, 0.452, 11.721], [3.441, 0.26, 14.347], [12.523, 11.122, 13.144], [12.27, 6.849, 7.16], [14.482, 7.885, 10.315], [9.955, 1.506, 5.027], [2.901, 5.446, 11.317], [6.994, 1.037, 1.827], [7.095, 10.111, 14.357], [4.512, 11.296, 3.512], [3.626, 11.622, 9.589], [11.359, 4.033, 5.649], [6.531, 13.004, 12.485], [14.399, 0.334, 5.62], [13.027, 9.196, 0.472], [12.255, 14.498, 12.618], [6.263, 7.248, 4.942], [4.804, 0.803, 7.832], [0.553, 10.811, 1.332], [13.952, 14.376, 0.87], [2.476, 5.227, 3.858], [3.534, 10.156, 7.042], [13.624, 7.485, 3.232], [8.449, 13.487, 2.961], [9.978, 3.236, 14.614], [12.179, 11.42, 8.567], [3.526, 7.918, 3.295], [14.604, 6.07, 5.599], [8.619, 7.64, 8.899], [10.616, 13.73, 10.348], [10.343, 13.817, 0.709], [0.212, 12.379, 8.623], [6.869, 6.173, 1.955], [13.544, 3.408, 2.305], [0.765, 2.656, 12.718], [11.524, 1.339, 8.919], [8.593, 3.822, 2.369], [0.191, 14.785, 11.703], [9.769, 6.829, 13.184], [7.723, 10.534, 6.771], [11.504, 10.84, 2.321], [6.688, 3.746, 7.437], [13.37, 4.488, 11.933], [3.679, 4.024, 0.08], [8.985, 10.106, 10.525]], "Te": [[0.091, 0.43, 8.524], [7.075, 8.53, 11.945], [4.675, 3.731, 2.74], [14.752, 12.321, 5.755], [0.664, 10.231, 11.676], [11.551, 1.104, 2.684], [2.596, 13.128, 2.736], [6.427, 12.141, 9.613], [4.384, 1.265, 10.641], [2.817, 2.657, 6.862], [0.856, 5.448, 1.54], [6.211, 0.438, 4.661], [14.453, 4.464, 9.01], [8.965, 7.946, 0.993], [9.728, 11.654, 13.627], [4.078, 5.218, 6.869], [2.322, 7.355, 9.231], [6.292, 4.86, 10.006], [8.981, 13.048, 6.864], [5.647, 2.393, 13.714], [8.767, 1.685, 8.14], [0.772, 6.416, 12.844], [0.894, 1.451, 2.096], [7.747, 9.597, 4.081], [11.59, 9.079, 11.388], [14.038, 9.198, 7.646], [1.055, 9.254, 3.833], [12.17, 5.788, 14.409], [10.423, 5.705, 10.063], [4.109, 10.467, 14.397], [8.381, 5.642, 6.148], [11.353, 2.316, 11.86], [5.53, 8.191, 7.636], [10.978, 5.317, 3.124]]}}, "run_times": ["melt and quench on a learned NEP in LAMMPS, and an anneal on PET-MAD-S 1.6, 6 runs (100 atoms): 983 to 1,338 s each on 4 vCPUs (AMD EPYC).", "r²SCAN+rVV10 relaxation in VASP, 6 runs (100 atoms): 1,009 to 1,937 s each on 16 vCPUs (AMD EPYC).", "r²SCAN response to a field in VASP, 3 runs (100 atoms): 2,027 to 4,523 s each on 16 vCPUs (AMD EPYC, Intel Xeon).", "r²SCAN+rVV10 force constants in VASP, 2 runs (100 atoms): 580 to 851 s each on 16 vCPUs (AMD EPYC, Intel Xeon).", "r²SCAN+rVV10 elastic constants in VASP, 6 runs (100 atoms): 1,017 to 1,529 s each on 16 vCPUs (AMD EPYC, Intel Xeon).", "HSE06 levels in VASP, 4 runs (100 atoms): 158 to 398 s each on 16 vCPUs (AMD EPYC, Intel Xeon).", "r²SCAN optical spectrum in VASP, 4 runs (100 atoms): 643 to 720 s each on 16 vCPUs (AMD EPYC, Intel Xeon).", "r²SCAN response to a field in VASP, with no result: 98 s on 16 vCPUs (AMD EPYC)."]}